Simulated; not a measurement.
{"formula": "V3O2F5", "space_group": "Immm", "property": "band gap", "method": {"name": "HSE06, without phonons or spin–orbit coupling", "program": "dft", "known_error": "In our tests on seven magnetic oxides of Ti or V, HSE06's gap was 0.9 to 2.2 eV wider than the measured one."}, "notes": ["Whether the gap is direct is judged in the zone of the magnetic cell, which is twice as large as the crystal's primitive cell and folds its bands.", "HSE06 can hold up moments and open a false gap in a compound that is really a metal, as many with one d electron or a mixed valence are.", "The remaining notes are on the crystal's structure and ground state.", "r²SCAN+U can choose the wrong magnetic order, or give one to a crystal that really has none."], "caution": "The crystal's structure or ground state is in some doubt; see the notes after the results.", "values": {"band_gap_eV": 2.48, "gap_type": "indirect", "least_direct_gap_eV": 2.52, "sizes_of_the_largest_moments_within_atomic_spheres_μB": {"V": 1.55}}, "structure": {"cell": {"a": 6.278, "b": 7.371, "c": 13.608}, "sites": [["V", "4i", 0, 0, 0.1155], ["V", "8k", 0.25, 0.25, 0.25], ["O", "8m", 0.2249, 0, 0.2088], ["F", "4e", 0.1931, 0, 0], ["F", "8l", 0, 0.219, 0.3338], ["F", "8l", 0, 0.2775, 0.149]], "relaxed_in": "r²SCAN+U (U = 1 eV on V)", "starting_structure": "a calculated one from the Alexandria database"}, "ground_state": {"method": "r²SCAN+U", "program": "dft", "energy_above_hull_meV_per_atom": 115, "band_gap_eV": 0.96, "magnetic_order": "antiferromagnetic", "kind_of_order_is_decided_in_this_method": false}, "notes_on_the_results": {"notes": ["The remaining notes are on the crystal's structure and ground state.", "The magnetic order is undecided, since the lowest states are too close to rank with confidence.", "The gap depends on the order: in r²SCAN+U and on the same k-points, another state, with a net moment of 6.0 μB per formula unit, has a gap that is 0.14 eV narrower."]}, "run_times": {"this_property": ["HSE06 single point with band energies (40 atoms, 18 k-points, bands at 7 k-points, spin-polarised): 69 s on 32 vCPUs (AMD EPYC)."]}}